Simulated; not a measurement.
{"formula": "Y2O(CN2)2", "space_group": "C2/c", "property": "band gap under pressure", "method": {"name": "r²SCAN, from cells of slightly less and more volume with the shape and atoms relaxed, at 0 K", "program": "dft", "known_error": "In our tests of r²SCAN on nine mostly stiff crystals without moments, the gap's dE/d ln V was on average 1.0 eV from the measured one and its dE/dP 7 meV per GPa, though a soft crystal's error per GPa can be many times that."}, "notes": ["The remaining notes are on the crystal's structure and ground state.", "The gap in r²SCAN is typically 20 to 30% too narrow, by our tests."], "caution": "Some of these results are doubtful; see the notes after them.", "values": {"gap_slope_with_pressure_meV_per_GPa": -0.5, "gap_slope_with_log_volume_eV": 0.06, "least_direct_gap_slope_with_log_volume_eV": -0.35, "hydrostatic_bulk_modulus_GPa": 120}, "structure": {"cell": {"a": 12.813, "b": 5.879, "c": 5.833, "beta": 104.06}, "sites": [["Y", "8f", 0.0994, 0.2126, 0.0754], ["C", "8f", 0.1537, 0.2782, 0.6091], ["O", "4e", 0, 0.9694, 0.25], ["N", "8f", 0.0927, 0.3904, 0.4553], ["N", "8f", 0.2096, 0.1583, 0.7619]], "relaxed_in": "r²SCAN", "starting_structure": "a guess, made by putting other elements into another crystal's structure, and relaxing or resizing it with learned potentials"}, "ground_state": {"method": "r²SCAN", "program": "dft", "energy_above_hull_meV_per_atom": 46, "band_gap_eV": 3.91, "magnetic_order": "none"}, "notes_on_the_results": {"notes": ["With 2% less and more volume (steps of 0.02 in ln V), and the shape and atoms relaxed, the pressure changes by +2.50 and −2.29 GPa, which is a bulk modulus of 120 GPa. Each 1% of volume changes a by 0.35%, b by 0.35% and c by 0.32%, and the angles too.", "The r²SCAN gap changes by −2 meV when squeezed and by 0 meV when stretched, so dE/d ln V is 0.06 eV and dE/dP is −0.5 meV per GPa. The two sides differ, so that slope is rough.", "The least direct gap changes by +6 meV when squeezed and by −8 meV when stretched, so its dE/d ln V is −0.35 eV and its dE/dP is 2.9 meV per GPa.", "A slope of under 1 eV in the volume is within the method's error, so even its sign is unsure."]}, "run_times": {"this_property": ["r²SCAN relaxation in a fixed cell, 7 runs (18 atoms, 192 k-points): from 11 s (2 steps) to 31 s (5 steps) on 16 vCPUs (AMD EPYC), summing to 2.0 min.", "r²SCAN single point with band energies, 3 runs (18 atoms, 48 k-points): from 6 s (bands at 51 k-points) to 7 s (bands at 59 k-points) on 16 vCPUs (AMD EPYC), summing to 19 s.", "Together these used 37 vCPU-minutes."]}}